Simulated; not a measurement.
{"formula": "LaRhTe", "space_group": "P3m1", "property": "orbital make-up of the electronic states", "method": {"name": "r²SCAN, with Löwdin's projections of the states", "program": "our DFT code", "known_error": "In our tests on 61 crystals, our DFT code and VASP agreed within 0.05 eV on a centre and 1 point on a share nine times in ten, but another choice of orbitals often changes a share by 10 to 60% of itself, and typically moves a centre by 0.1 eV, or by 0.3 for an early metal's d and 0.7 for a metal's p."}, "notes": ["Our DFT code projects the states on free atoms' orbitals, made orthogonal by Löwdin's method, and our own script averages over energy, so counts and shares are approximate.", "A shell's centre is the mean energy of the middle 80% of its filled states, over all its element's atoms, and its marks are the means around their 10% and 90% points. Its count includes its share of the bonds, so a formally empty shell has one too.", "Energies are from the Fermi level, and states are counted down to −12 eV, or −17 for La 5d, Te 5s and Te 5p. A shell may have gaps between its marks, so its centre is a mean and needn't be a level. Weight in a distant band can pull a mark far out, and the centre too.", "Densities of states are of both spins, and are converged to about 5%, except beside narrow peaks and in dips. Those at the Fermi level are averaged over about 0.1 eV, so beside a steep edge they take in its tail.", "The rest of the states lies in shells that aren't named, such as most elements' outer s, or in no orbital, as between the atoms. Most metals' empty p shells aren't projected on, so their neighbours' counts and shares take in part of that weight.", "The d shell of La is wide enough to take in part of the neighbours' states, so its weight in the filled states and at the Fermi level can be too high.", "The f shell of La is empty in the free atom, so its count is mixed in from other states, and its weight in the filled states and at the Fermi level depends much on the projection.", "These states are calculated without spin–orbit coupling, which would split Te 5p."], "values": {"filled_shells": {"La 5d": {"electrons_per_atom": 2.1, "centre_eV": -2.89, "lower_mark_eV": null, "upper_mark_eV": -0.8}, "La 4f": {"electrons_per_atom": 0.2, "centre_eV": -1.79, "lower_mark_eV": -4.5, "upper_mark_eV": -0.6}, "Rh 4d": {"electrons_per_atom": 8.5, "centre_eV": -2.11, "lower_mark_eV": -4.4, "upper_mark_eV": -1.1}, "Te 5s": {"electrons_per_atom": 1.6, "centre_eV": -12.42, "lower_mark_eV": -12.7, "upper_mark_eV": -10.5}, "Te 5p": {"electrons_per_atom": 4.2, "centre_eV": -4.34, "lower_mark_eV": -5.6, "upper_mark_eV": -1.3}}, "states_at_the_fermi_level_per_eV_per_atom": 0.26, "mean_states_per_eV_per_atom_in_ranges_from_the_fermi_level": {"−1.5 to 0 eV": 0.79, "−0.3 to 0 eV": 0.13, "0 to 0.3 eV": 0.39, "0 to 1.5 eV": 0.46}, "shares_at_the_fermi_level_percent": {"La 5d": 53, "Rh 4d": 12, "Te 5p": 8, "La 4f": 5, "Te 5s": 1, "the rest": 21}, "states_at_the_fermi_level_per_eV_per_atom_of_its_element": {"La 5d": 0.41, "La 4f": 0.037, "Rh 4d": 0.093, "Te 5s": 0.007, "Te 5p": 0.062}}, "structure": {"cell": {"a": 4.531, "c": 4.154}, "sites": [["La", "1a", 0, 0, 0], ["Rh", "1b", "1/3", "2/3", 0.446], ["Te", "1c", "2/3", "1/3", 0.5054]], "relaxed_in": "r²SCAN", "starting_structure": "a calculated one from the Alexandria database"}, "ground_state": {"method": "r²SCAN", "program": "our DFT code", "energy_above_hull_meV_per_atom": 18, "magnetic_order": "none"}, "notes_on_the_results": {"notes": ["Part of La 5d lies far down, among the s bands, which pull its lower mark down to −7.8 eV, so that isn't given as a value.", "Within 1.5 eV of the Fermi level the density of states, per eV and atom and averaged over about 0.1 eV, is highest (1.76) at −1.15 eV. It stays above half of that from −2.63 to −0.83 eV, which reaches beyond those 1.5 eV. Within 1.5 eV of the Fermi level it is lowest (0.077) at +1.30 eV."]}, "run_times": {"this_property": ["Our DFT code, r²SCAN single point with density of states (3 atoms, 9×9×9 k-mesh, 4,624-point k-mesh for the density of states): 38 s on 4 vCPUs (AMD EPYC)."]}}